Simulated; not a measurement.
{"formula": "LiCaYBr6", "space_group": "P-31c", "property": "point defect", "of": {"defect": "interstitial H"}, "method": {"name": "HSE06 supercell at one k-point, with the atoms held where r²SCAN+rVV10 left them after a search in PBEsol, and corrected for its size", "program": "VASP 6.6.1, with our DFT code for the band gap and the permittivities, and pydefect 0.10.1 for the correction", "known_error": "Hydrogen's levels were 0.09 eV from measured ones on average in eight semiconductors, though in wide gaps it came out deep where a shallow state is also seen."}, "notes": ["Charges from +1 to −1 were calculated, in a supercell of 54 atoms whose images lie 12.0 Å apart. There, at one mean-value k-point, away from Γ, VASP relaxed ten defect structures with PBEsol, and then, with r²SCAN+rVV10, the best at each charge that the defect held. A relaxation stops, often at its first step in the second functional, once it is predicted to gain under 4 meV more in the first or 8 meV in the second, and that gain is counted. One that runs out of steps may have up to 50 meV left. The size correction (after Kumagai and Oba) uses a static permittivity of 8.3 to 8.7 by axis.", "Only its likeliest places were calculated, so a lower one may have been missed. Only the nearest neighbours are listed, so longer bonds may be left out.", "The remaining notes are on the crystal's structure and ground state.", "The gap of a halide in r²SCAN+rVV10 is typically 25 to 35% too narrow, by our tests."], "caution": "Some of these results are doubtful; see the notes after them.", "structure": {"cell": {"a": 6.932, "c": 12.756}, "sites": [["Li", "2c", "1/3", "2/3", 0.25], ["Ca", "2b", 0, 0, 0], ["Y", "2d", "2/3", "1/3", 0.25], ["Br", "12i", 0.0074, 0.3499, 0.127]], "relaxed_in": "r²SCAN+rVV10", "starting_structure": "a calculated one from the Alexandria database"}, "values": {"host_band_gap_eV": 5.22, "stable_charges": [1, -1], "transition_levels": [{"charges": "+1/-1", "above_valence_band_eV": 3.0, "below_conduction_band_eV": 2.21}]}, "ground_state": {"method": "r²SCAN+rVV10", "program": "our DFT code", "energy_above_hull_meV_per_atom": 9, "magnetic_order": "none"}, "notes_on_the_results": {"notes": ["VASP then ran HSE06 on three of the defect's structures and on the perfect cell, with the atoms held. Those are the states that were stable in r²SCAN or might become so, and the hybrid hasn't tested any other charge. The valence-band top is the perfect cell's highest level, moved by r²SCAN's step from its k-point to the true top, and the gap of 5.2 eV is HSE06's by our DFT code.", "As the Fermi level rises through the gap, the defect's charge goes from +1 to −1. (+1/−1) lies 3.00 eV above the valence-band top and 2.21 eV below the conduction-band bottom. It takes more than one electron at once (negative U), and there the charge 0 lies 0.66 eV higher.", "Counting from the valence-band top, the study from r²SCAN+rVV10's energies, in the same gap, has (+1/−1) at 2.94 eV.", "At a charge of +1, it has 2 Br at 1.67 to 1.74 Å. At a charge of −1, it has 1 Y at 2.03 Å and 1 Ca at 2.22 Å, and one Br atom has moved 0.8 Å away from it.", "HSE06 often makes so wide a gap too narrow, by a few tenths of an eV or, in the widest, by over 2 eV, so levels may lie further from one edge or both than is given, and one just inside the true gap may be missed."]}, "run_times": {"this_property": ["Our DFT code, r²SCAN single point, 2 runs (18 atoms): 13 s (32 k-points) and 17 s (75 k-points) on 4 vCPUs (Intel Xeon).", "Our DFT code, r²SCAN single point with band energies (18 atoms, 32 k-points, bands at 25 k-points): 7 s on 16 vCPUs (Intel Xeon).", "Our DFT code, r²SCAN single point with band energies, 2 runs (18 atoms): 18 s (48 k-points, bands at 4 k-points) and 19 s (32 k-points, bands at 9 k-points) on 4 vCPUs (Intel Xeon).", "Our DFT code, HSE06 single point (18 atoms, 12 k-points): 29 s on 16 vCPUs (Intel Xeon).", "Our DFT code, r²SCAN DFPT Γ-point phonons, permittivity and Born charges with their ground state (18 atoms, 32 k-points, further k-points of its own for the field's response): 39 s on 16 vCPUs (Intel Xeon).", "pydefect, finite-size charge corrections, 12 runs: 2 to 4 s each on 4 vCPUs, summing to 31 s.", "Its runs, timed or not, include those on the perfect crystal, and the semilocal search for the defect's structures."]}}